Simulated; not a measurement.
{"formula": "GdFe3", "space_group": "R-3m", "property": "magnetic moments under pressure", "method": {"name": "r²SCAN, from cells of slightly less and more volume with the shape and atoms relaxed, at 0 K", "program": "dft", "known_error": "In our tests of r²SCAN on three strongly magnetic metals, the net moment's fall with pressure was within 12% of the measured one in two of them, but three times too small in YFe₂, and in 29 crystals whose d ln m/d ln V was 1 or more, another meta-GGA found no magnetic order in half, and typically differed by a factor of two in the rest."}, "notes": ["The remaining notes are on the crystal's structure and ground state.", "r²SCAN can give a metal moments that are too large, or that the real one lacks, and can choose the wrong order."], "values": {"log_moment_slope_with_log_volume": 0.42, "hydrostatic_bulk_modulus_GPa": 102}, "structure": {"cell": {"a": 5.21, "c": 24.441}, "sites": [["Gd", "3a", 0, 0, 0], ["Gd", "6c", 0, 0, 0.1421], ["Fe", "3b", 0, 0, 0.5], ["Fe", "6c", 0, 0, 0.3323], ["Fe", "18h", 0.1684, 0.8316, 0.2533]], "relaxed_in": "r²SCAN", "starting_structure": "a measured one from the Crystallography Open Database"}, "ground_state": {"method": "r²SCAN", "program": "dft", "energy_above_hull_meV_per_atom": 0, "magnetic_order": "ferrimagnetic"}, "notes_on_the_results": {"notes": ["With 2% less and more volume (steps of 0.02 in ln V), and the shape and atoms relaxed, in the same magnetic order, the pressure changes by +2.12 and −1.98 GPa, which is a bulk modulus of 102 GPa. Each 1% of volume changes a by 0.36% and c by 0.28%.", "The integral of the spin density's size, which is 4.24 μB per atom, changes by −0.86% when squeezed and by +0.83% when stretched, so d ln m/d ln V is 0.42. The net moment changes by +0.054 and −0.051 μB per formula unit."]}, "run_times": {"this_property": ["r²SCAN relaxation in a fixed cell, 5 runs (12 atoms, 500 k-points, spin-polarised): from 23 s (1 step) to 40 s (4 steps) on 16 vCPUs (AMD EPYC), summing to 2.8 min."]}}